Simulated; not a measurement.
{"formula": "Na2ZrGe2O7", "space_group": "P-1", "property": "electronic permittivity and Born charges", "method": {"name": "HSE06 perturbation theory, with the ions held, on the structure from r²SCAN", "program": "dft", "known_error": "In our tests of HSE06 on 19 crystals without moments, the electronic permittivity was typically 2% from the measured one, and at worst 35% too low."}, "notes": ["The indices and the reflectance, at normal incidence, hold well below the gap and above the vibrations, and the polarisability is by Clausius and Mossotti's relation. A single permittivity is a mean over directions, and the single index and the reflectance follow from the mean electronic permittivity. The principal indices are listed lowest first, and the birefringence is their spread.", "Tensors have x along a and y in the plane of a and b, and a Born tensor is that of the atom at its site's listed position, with a row for each direction of the field. An element's sites are numbered in the structure's order.", "The structure's stability wasn't tested in HSE06.", "The remaining notes are on the crystal's structure and ground state.", "The gap in r²SCAN is typically 20 to 30% too narrow, by our tests."], "values": {"electronic_permittivity": 3.01, "refractive_index": 1.74, "principal_refractive_indices": [1.699, 1.743, 1.763], "birefringence": 0.064, "reflectance_below_the_gap": 0.072, "electronic_polarisability_Å3_per_formula_unit": 15.5, "electronic_permittivity_tensor": [[3.1, -0.03, 0.02], [-0.03, 2.89, -0.01], [0.02, -0.01, 3.05]], "born_charges_e": [{"site": "Na1", "mean": 1.1, "tensor": [[1.08, -0.05, -0.04], [-0.02, 1.16, -0.05], [-0.03, -0.02, 1.06]]}, {"site": "Na2", "mean": 1.14, "tensor": [[1.11, 0.01, -0.01], [0.01, 1.2, 0.09], [0.01, 0.04, 1.12]]}, {"site": "Zr", "mean": 5.38, "tensor": [[5.86, 0.4, -0.02], [-0.63, 4.77, -0.33], [0.26, 0.05, 5.52]]}, {"site": "Ge1", "mean": 3.41, "tensor": [[3.54, -0.35, 0.08], [0.21, 3.3, 0.62], [-0.13, -0.38, 3.38]]}, {"site": "Ge2", "mean": 3.52, "tensor": [[3.46, -0.18, 0.15], [0.25, 3.38, -0.28], [0.09, 0.39, 3.71]]}, {"site": "O1", "mean": -2.17, "tensor": [[-3.04, 1.08, -0.51], [1.09, -1.97, 0.41], [-0.54, 0.31, -1.49]]}, {"site": "O2", "mean": -2.06, "tensor": [[-2.53, -0.94, 0.2], [-0.82, -2.15, 0.14], [0.28, 0.36, -1.5]]}, {"site": "O3", "mean": -1.93, "tensor": [[-1.35, -0.12, -0.1], [-0.36, -2.46, -0.68], [-0.1, -0.59, -1.97]]}, {"site": "O4", "mean": -2.06, "tensor": [[-1.38, -0.05, 0.15], [-0.1, -1.65, -0.03], [0.18, 0.05, -3.14]]}, {"site": "O5", "mean": -2.14, "tensor": [[-1.2, -0.05, -0.01], [-0.03, -1.38, -0.41], [-0.01, -0.78, -3.84]]}, {"site": "O6", "mean": -2.13, "tensor": [[-3.04, 1.05, -0.39], [1.11, -2.01, 0.19], [-0.42, 0.32, -1.34]]}, {"site": "O7", "mean": -2.07, "tensor": [[-2.51, -0.8, 0.49], [-0.71, -2.18, 0.33], [0.43, 0.24, -1.51]]}]}, "structure": {"cell": {"a": 5.641, "b": 6.65, "c": 9.157, "alpha": 70.23, "beta": 89.02, "gamma": 87.21}, "sites": [["Na", "2i", 0.2255, 0.4085, 0.1192], ["Na", "2i", 0.2699, 0.1571, 0.5055], ["Zr", "2i", 0.2678, 0.8014, 0.2771], ["Ge", "2i", 0.1977, 0.5529, 0.6644], ["Ge", "2i", 0.2755, 0.8536, 0.8561], ["O", "2i", 0.0471, 0.0202, 0.7532], ["O", "2i", 0.1021, 0.504, 0.3409], ["O", "2i", 0.2149, 0.5928, 0.8493], ["O", "2i", 0.2517, 0.7906, 0.5142], ["O", "2i", 0.2793, 0.7969, 0.0545], ["O", "2i", 0.4026, 0.3504, 0.6693], ["O", "2i", 0.4461, 0.0905, 0.2301]], "relaxed_in": "r²SCAN", "starting_structure": "a calculated one from the Materials Project"}, "ground_state": {"method": "r²SCAN", "program": "dft", "energy_above_hull_meV_per_atom": 0, "magnetic_order": "none"}, "run_times": {"this_property": ["HSE06 single point (24 atoms, 12 k-points): 19 s on 16 vCPUs (Intel Xeon).", "HSE06 DFPT permittivity and Born charges with their ground state (24 atoms, 12 k-points, further k-points of its own for the field's response): 2.5 min on 16 vCPUs (Intel Xeon).", "Together these used 44 vCPU-minutes."]}}